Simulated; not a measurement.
{"subject": "Diffusion of one Ge adatom on bare NiAl(110)", "series": ["Adatoms on bare NiAl(110), in which the adatom changes", "Ge adatoms on bare faces of compounds and semiconductors, in which the substrate changes"], "substrate": "The cell has Al₃₂Ni₃₂ and one adatom, in 11.43 × 9.90 Å at 125°, and is 21.6 Å high. The slab was cut from the bulk crystal, with 4 atomic layers. The lowest 2 are held at the bulk's places. Its lattice constants are r²SCAN+rVV10's. The clean slab was relaxed in each semilocal method, also from one random shake, which found nothing lower by over 0.02 eV.", "method": {"r²SCAN+rVV10": "Plane-wave PAW in the DFT code, with a cutoff of 510 eV (the middle of a smooth one), 3 × 3 k-points centred on Γ, Gaussian smearing of 0.15 eV extrapolated to zero, and a dipole correction. Sites and saddles were run without spin, unless a test of each found a lower magnetic state. Each site and saddle is converged to 0.03 eV/Å on DFT's own forces, and each saddle's DFT curvature along its path is negative or nearly zero, unless a doubt says otherwise. Forces had an SCF tolerance of 1e-6 eV an atom, which is looser than the default. Each energy had the default, and the program's search for lower electronic states.", "rev-vdW-DF2": "Converged in the same way in the same cell, with a cutoff of 420 eV. Its points began at r²SCAN+rVV10's, and it had no search of its own for other sites or paths.", "RPBE": "Converged in the same way in the same cell, with a cutoff of 420 eV. Its points began at r²SCAN+rVV10's, and it had no search of its own for other sites or paths.", "search": "The learned potential PET-OMat-S v1.0.0, corrected to this case's 17 r²SCAN+rVV10 points, proposed the structures. From 5 unlike places it found 2 sites and traced 3 paths between sites. Exchange with the surface's atoms isn't covered. Every energy here is DFT's, but which sites a saddle joins, and the stability of each point in other directions, rest on that corrected potential.", "left_out": "The energies have no zero-point or thermal part, and no spin–orbit coupling. The cell is neutral, and the surface has no defects but those named."}, "known_errors": ["Against 87 measured barriers on flat faces, mostly of metals, r²SCAN+rVV10's median error is 26% (0.08 eV), more often too high than too low, which misses our mark of 20%. Between cases that share an adatom or a substrate and differ by over 0.1 eV, it has the right order in 169 of 186 pairs, with a mean error of 47% of the mean difference. The measurements have errors too, and those of different laboratories sometimes differ severalfold. Only 9 of them aren't on metals (Ge(001), Si(001), TiO2(110), graphene), and there the median error is 31% (0.09 eV), or 26% in PBEsol.", "Against 26 measured adsorption energies of metal atoms, nearly all on metals, r²SCAN+rVV10's median error is 26% (0.53 eV; always guessing the measured median gives 15%), and it binds too strongly in 21. That misses our mark of 10%.", "A harder search from other starts, begun on another potential, was made for 19 random cases of this sort (4 slower ones, on the less symmetric faces above all, had not ended, and may do worse). It changed 1 of 18 barriers by over 0.03 eV (+0.12 eV), and 3 more had a value in only one of the searches. Rearranged structures are only met by chance, and it met one over 0.1 eV below the usual search's lowest in 4 of those cases. In one its lowest site was 0.1 eV (3%) lower.", "Thicker or wider slabs of this sort weren't tried with an adatom."], "meanings": "An adsorption energy is from the clean slab and the free atom, and is negative where the atom binds. A barrier for hopping is the highest saddle on the lowest route that was found from the adatom's lowest site to a copy of it, less that site's energy. A structure counts as rearranged, and not as a site, if an atom of the slab has left its place, or if the adatom lies over 2 Å below where it would touch the slab from above (by covalent radii).", "energies_eV": {"barrier for hopping, in the easiest direction": {"r²SCAN+rVV10": 0.404, "rev-vdW-DF2": 0.34, "RPBE": 0.332}, "barrier for hopping, in any other direction": {"r²SCAN+rVV10": 0.589, "rev-vdW-DF2": 0.545, "RPBE": 0.51}, "adsorption energy": {"r²SCAN+rVV10": -4.159, "rev-vdW-DF2": -3.956, "RPBE": -3.446}}, "agreement_between_methods": ["The barrier for hopping spans 0.072 eV among these 3 methods, or 20% of their mean size.", "The adsorption energy spans 0.713 eV among these 3 methods, or 19% of their mean size.", "They agree on the sign of each energy that more than one of them gives."], "rates_per_second": {"about": "At 25, 100, 250 and 400 °C, for crossing one copy of that saddle from the site that its barrier counts from, by transition-state theory with no tunnelling or recrossing. Every method takes r²SCAN+rVV10's prefactors, which treat the adatom alone, on a held slab, as a quantum harmonic oscillator. The prefactors haven't been checked against measurements, and an error of 0.1 eV in a barrier changes a rate 49-fold at 25 °C and 5.6-fold at 400 °C.", "hopping, in the easiest direction": {"prefactor": "3.6e12, 3.6e12, 3.6e12, 3.6e12 (from vibrations of 2.6, 3.0 and 5.4 THz at the site, and 1.9 and 6.1 THz across the saddle)", "r²SCAN+rVV10": "5.4e5, 1.3e7, 4.7e8, 3.4e9", "rev-vdW-DF2": "6.5e6, 9.3e7, 1.9e9, 1.0e10", "RPBE": "8.9e6, 1.2e8, 2.3e9, 1.2e10", "fastest_over_slowest": "16, 9.4, 4.9, 3.5"}, "hopping, in any other direction": {"prefactor": "2.0e12, 2.0e12, 2.0e12, 2.0e12 (from vibrations of 2.6, 3.0 and 5.4 THz at the site, and 4.2 and 4.9 THz across the saddle)", "r²SCAN+rVV10": "2.2e2, 2.2e4, 4.2e6, 7.8e7", "rev-vdW-DF2": "1.2e3, 8.7e4, 1.1e7, 1.7e8", "RPBE": "4.8e3, 2.6e5, 2.4e7, 3.0e8", "fastest_over_slowest": "22, 12, 5.8, 3.9"}}, "routes_in_r²SCAN+rVV10": {"barrier for hopping, in the easiest direction": "The route runs along [001]. On the corrected potential the route has 2 moves, of 1.6 and 1.6 Å, and advances by (2.9, 0.0) Å.", "barrier for hopping, in any other direction": "The route runs across [001]. On the corrected potential the route has 3 moves, of 1.6, 2.7 and 1.6 Å, and advances by (0.0, -4.0) Å."}, "sites_and_saddles_in_r²SCAN+rVV10": {"lowest site": {"nearest_neighbours_A": "2 Ni at 2.36, 2 Al at 2.76", "height_over_the_clean_slab's_outermost_atom_A": 1.78, "most_displaced_atom_of_the_slab": "Ni, by 0.10 Å", "adatom's_Bader_charge_e": -0.16, "adatom's_Hirshfeld_moment_muB": 0.0, "change_in_the_work_function_eV": 0.03, "atoms_around_the_adatom_A": "Ge 0.00 0.00 0.00; Ni 1.42 0.00 -1.88; Ni -1.42 0.00 -1.88; Al 0.00 2.09 -1.80; Al 0.00 -2.09 -1.80; Al 0.00 0.00 -3.85; Al 2.84 2.02 -1.78; Al 2.84 -2.02 -1.78; Al -2.84 2.02 -1.78; Al -2.84 -2.02 -1.78"}, "saddle of the hop in the easiest direction": {"energy_over_the_lowest_site_eV": 0.404, "nearest_neighbours_A": "1 Ni at 2.24", "height_over_the_clean_slab's_outermost_atom_A": 1.91, "most_displaced_atom_of_the_slab": "Ni, by 0.13 Å", "adatom's_Bader_charge_e": -0.13, "adatom's_Hirshfeld_moment_muB": 0.0, "change_in_the_work_function_eV": -0.04, "adatom's_rough_share_of_the_motion_along_the_path": 0.94, "atoms_around_the_adatom_A": "Ge 0.00 0.00 0.00; Ni 0.00 -0.81 -2.08; Al 1.43 1.36 -1.92; Al -1.43 1.36 -1.92; Ni 2.81 -0.71 -2.08; Ni -2.82 -0.71 -2.08; Al 1.42 -2.77 -1.92; Al -1.42 -2.77 -1.92; Ni 0.00 3.36 -2.09"}, "saddle of the hop in another direction": {"energy_over_the_lowest_site_eV": 0.589, "nearest_neighbours_A": "2 Al at 2.48, 1 Ni at 2.61, 1 Ni at 2.70", "height_over_the_clean_slab's_outermost_atom_A": 1.77, "most_displaced_atom_of_the_slab": "Al, by 0.22 Å", "adatom's_Bader_charge_e": -0.57, "adatom's_Hirshfeld_moment_muB": 0.0, "change_in_the_work_function_eV": 0.0, "adatom's_rough_share_of_the_motion_along_the_path": 0.95, "atoms_around_the_adatom_A": "Ge 0.00 0.00 0.00; Al 1.62 -0.07 -1.87; Al -1.62 -0.07 -1.87; Ni 0.00 1.85 -1.85; Ni 0.00 -1.97 -1.85; Ni 0.00 -0.06 -3.87; Ni 2.93 1.99 -1.97; Ni -2.93 1.99 -1.97; Ni 2.93 -2.12 -1.97; Ni -2.93 -2.12 -1.97"}}, "clean_surface": {"work_function_eV": {"r²SCAN+rVV10": 4.87, "rev-vdW-DF2": 4.87, "RPBE": 4.61}, "top_layer's_d_band_centre_from_the_Fermi_level_eV": {"r²SCAN+rVV10": {"Ni": -1.64}}}, "free_atom": {"moment_muB": {"r²SCAN+rVV10": 2.0, "rev-vdW-DF2": 2.0, "RPBE": 2.0}}, "run_times": ["r²SCAN+rVV10 relaxation of a clean slab (64 atoms): 407 s on 16 vCPUs (AMD EPYC).", "search for sites and paths on the learned potential PET-OMat-S v1.0.0 (65 atoms): 37 s on 8 vCPUs (Intel Xeon).", "r²SCAN+rVV10 single points that steer the search in the DFT code, 2 runs (65 atoms): 13 to 17 s each on one H100.", "search for sites and paths on the learned potential PET-OMat-S v1.0.0, corrected to the DFT points so far, 4 runs (65 atoms): 94 to 125 s each on 8 vCPUs (AMD EPYC, Intel Xeon).", "r²SCAN+rVV10 points that settle a minimum, and its search for lower states, in the DFT code, 3 runs (65 atoms): 32 to 37 s each on one H100.", "r²SCAN+rVV10 points that settle a saddle, and its search for lower states, in the DFT code, 2 runs (65 atoms): 39 to 65 s each on one H100.", "r²SCAN+rVV10 single point of a clean slab, with the search for lower states, in the DFT code (64 atoms): 502 s on 16 vCPUs (AMD EPYC).", "r²SCAN+rVV10 states of a free atom in the DFT code (1 atoms): 141 s on 8 vCPUs (AMD EPYC).", "r²SCAN+rVV10 single points for the adatom's vibrations in the DFT code, 3 runs (65 atoms): 19 to 30 s each on one H100.", "rev-vdW-DF2 relaxation of a clean slab, 2 runs (64 atoms): 36 to 160 s each on 16 vCPUs (AMD EPYC).", "rev-vdW-DF2 single point of a clean slab, with the search for lower states, in the DFT code (64 atoms): 246 s on 16 vCPUs (Intel Xeon).", "rev-vdW-DF2 states of a free atom in the DFT code (1 atoms): 137 s on 8 vCPUs (AMD EPYC 9755).", "rev-vdW-DF2 points that settle a minimum, and its search for lower states, in the DFT code (65 atoms): 24 s on one H100.", "rev-vdW-DF2 points that settle a saddle, and its search for lower states, in the DFT code, 2 runs (65 atoms): 29 to 33 s each on one H100.", "RPBE relaxation of a clean slab, 2 runs (64 atoms): 27 to 177 s each on 16 vCPUs (AMD EPYC).", "RPBE single point of a clean slab, with the search for lower states, in the DFT code (64 atoms): 148 s on 16 vCPUs (AMD EPYC).", "RPBE states of a free atom in the DFT code (1 atoms): 73 s on 8 vCPUs (AMD EPYC 9755).", "RPBE points that settle a minimum, and its search for lower states, in the DFT code (65 atoms): 22 s on one H100.", "RPBE points that settle a saddle, and its search for lower states, in the DFT code, 2 runs (65 atoms): 25 to 31 s each on one H100."]}